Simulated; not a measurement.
{"film": "amorphous In–Ga–Zn oxide (In:Ga:Zn = 1:2:1)", "defect": "one H in an oxygen vacancy", "method": "Plane-wave PAW DFT in VASP 6.6.1, with the potentials In_d, Ga_d_GW, Zn, O and H, at 450 eV, in a periodic amorphous cell of about 72 metal atoms, made self-consistent at the one k-point (¼, ¼, ¼). Each run begins with a rough one in PBEsol, which in a charged cell gives a BRMIX warning, as it starts from neutral atoms. Every run is a single point at a structure that r²SCAN relaxed in our DFT code, in a cell that a learned potential had quenched. A defect's structure is a minimum from a search about one site. It needn't be the lowest there, nor its charge the stable one. The cell has one defect for about 100 O, and a uniform background cancels any charge. Its O are matched to the perfect film's by the least movement, which also names any vacant site, and a distance from the defect is from the nearest of that site and its H. r²SCAN and LAK are meta-GGAs, and HSE06 is a screened hybrid. A quadrupole coupling, as NMR sees it, is C_Q = eQV_zz/h, where V_zz is the largest principal value in size of the electric field gradient at the nucleus, with the atoms at rest and no spin. η is that tensor's asymmetry, from 0 to 1, and near 1 the sign of C_Q means little. Q is 2.85783 for ²H, −25.58 for ¹⁷O, 772 for ¹¹⁵In, 107 for ⁷¹Ga and 122 for ⁶⁷Zn, in mb (Pyykkö, Mol. Phys. 116, 1328, 2018), the last good to 8%. The cores are frozen, so their polarisation is left out. The atoms described are any H, any hydroxyl's O, the nearest metal to any H on metal and, where electrons are trapped, the nearby metal or pair of metals whose spheres gain most s electrons in r²SCAN. Beside an H, those must also match the metals that hold the electrons in our DFT code. If that leaves no O or no metal, the most changed one is added, which is that within 4 Å whose 1s level the defect moves most, up or down. In, Ga and Zn count as bonded to O within 2.65, 2.35 and 2.5 Å, and to H within 2.45, 2.2 and 2.25, and H to O within 1.3.", "film's_making": "The film is modelled by 8 cubic, periodic and stoichiometric cells of 171 atoms, with no surface and no hydrogen of their own. A learned potential cooled each from a melt, at 10 K/ps from 1,900 to 700 K, at no pressure. r²SCAN relaxed the cells to zero pressure, though a cube keeps a shear stress of about 1 GPa, and aged them: it put a vacancy (neutral, and +2) or a proton at each O, or a hydride beside each metal atom, relaxed, undid that and relaxed again, and kept any form that was over 0.04 eV lower with no O–O or metal–metal bond. A wider search can still find lower ones. A sputtered or ALD film isn't made so, and its structure may differ.", "known_errors": "Against PySCF's r²SCAN with all electrons in 11 small molecules, the gradients at In, Ga and Zn were on average 10 to 12% too small with the usual potentials, and 2 to 4% with semicore ones, which free the next s and p shells. With either they were about 4% too small at O, and 3% too large at H. In four cells of amorphous InGaZnO₄, semicore potentials raised In's by 10%, Ga's by 9% and Zn's by 4%. No value here is corrected for that. In five defects' cells with the usual potentials, a cutoff of 600 eV or four k-points moved an element's in r²SCAN by under 1% on average. No larger cell was tried, and no second code has repeated a film.", "lab_check": "Against seven measured couplings of Zn, Ga and O in crystalline oxides and hydroxides, r²SCAN's median miss was 20%, which misses our bar of 15%, LAK's 20% and HSE06's 18%. r²SCAN's were 20 to 26% too small at three Ga, 43% at the one Zn, and up to 17% too large at three O. With semicore potentials, which we tried afterwards, its median miss was 18%. We found none at In or H, or in a film.", "series": "Quadrupole couplings: single H atoms in oxygen vacancies in amorphous In–Ga–Zn oxide (In:Ga:Zn = 1:2:1)", "cell": {"name": "cell 5, site 157", "atoms_with_no_defect": "In18 Ga36 Zn18 O99", "side_Å": 13.03, "film's_density_g/cm³": 5.66}, "charge": "−1", "hydrogen_is": "H on metal", "metals_about_the_vacant_site_in_the_perfect_film": "In2GaZn", "atoms_within_4_Å_of_the_defect_or_described_below,_by_their_numbers_in_this_cell,_xyz_in_Å": "the vacant site: 0.07 -0.23 -0.43; H 170: 0.00 0.00 0.00; Zn 68: -1.11 1.26 -0.09; In 2: 1.24 -0.06 1.54; In 13: 0.64 -2.45 -0.77; Ga 33: -0.31 0.25 -2.86; O 103: -0.17 -1.56 -2.60; O 166: 1.23 1.16 -2.36; O 132: -1.61 1.30 -1.96; O 165: -2.60 0.50 0.89; O 147: 1.28 -2.19 1.30; O 154: 2.87 0.51 0.34; O 134: -0.33 -0.68 2.92; O 74: 0.91 1.93 2.23; O 145: -0.73 3.10 0.46; O 149: 2.65 -2.05 -1.03; Ga 19: -2.09 -0.31 2.49; O 168: -1.29 -3.27 -0.94; In 7: 3.19 -0.12 -1.76; O 161: -2.14 -2.28 1.61; Ga 28: -2.81 -2.71 -0.09; Zn 58: 1.12 3.48 1.09; O 87: -3.59 -1.35 -1.07; Zn 55: 2.36 -1.84 -4.10", "about_this_form": ["A wider search in r²SCAN has since found a lower form at this site and charge.", "In r²SCAN this form's highest filled level lies over the conduction edge or within 0.3 eV of it, so in a larger cell the band may take its electrons.", "Its H is bonded as at charge +1, and metals nearby trap the two further electrons. Except in Ga-rich films with no In, such forms nearly always lie over their site's form at +1 in HSE06, even with the Fermi level at the conduction edge."], "nuclei": [{"nucleus": "²H of atom 170", "is": "an H on metal", "neighbours_(and_how_many_O_each_metal_has)": "Zn at 1.68 Å (3 O), In at 1.98 Å (5 O); nearest O at 2.80 and 2.84 Å", "C_Q_MHz": {"r²SCAN": 0.048, "LAK": 0.049, "HSE06": 0.049}, "η": {"r²SCAN": 0.64, "LAK": 0.64, "HSE06": 0.65}}, {"nucleus": "¹⁷O of atom 166", "is": "the most changed O within 4 Å", "neighbours_(and_how_many_O_each_metal_has)": "Ga at 1.82 Å (4 O), Ga at 1.86 Å (4 O), In at 2.42 Å (5 O)", "from_the_defect_Å": 2.65, "in_the_perfect_film": "Ga at 1.84 Å (4 O), Ga at 1.88 Å (5 O), In at 2.18 Å (5 O)", "moved_from_there_Å": 0.3, "in_the_perfect_film_in_r²SCAN": {"C_Q_MHz": 5.72, "η": 0.73}, "C_Q_MHz": {"r²SCAN": 5.44, "LAK": 5.08, "HSE06": 5.71}, "η": {"r²SCAN": 0.54, "LAK": 0.57, "HSE06": 0.52}}, {"nucleus": "⁶⁷Zn of atom 68", "is": "the nearest metal to an H on metal", "neighbours": "O at 1.93, 1.95 and 1.96 Å; H at 1.68 Å; nearest metal Ga at 3.05 Å", "from_the_defect_Å": 1.68, "in_the_perfect_film": "O at 1.92, 1.93, 1.96 and 1.99 Å; nearest metal Ga at 2.90 Å", "moved_from_there_Å": 0.08, "in_the_perfect_film_in_r²SCAN": {"C_Q_MHz": 17.3, "η": 0.28}, "C_Q_MHz": {"r²SCAN": 8.0, "LAK": 8.1, "HSE06": 7.8}, "η": {"r²SCAN": 0.82, "LAK": 0.8, "HSE06": 0.84}}, {"nucleus": "⁶⁷Zn of atom 55", "is": "a metal with a share of the trapped electrons", "neighbours": "O at 2.06 and 2.06 Å; nearest metal Ga at 2.95 Å", "from_the_defect_Å": 4.62, "in_the_perfect_film": "O at 1.96, 2.03, 2.09 and 2.17 Å; nearest metal Ga at 2.93 Å", "moved_from_there_Å": 1.38, "s_electrons_gained_in_r²SCAN": 0.12, "in_the_perfect_film_in_r²SCAN": {"C_Q_MHz": -20.9, "η": 0.75}, "C_Q_MHz": {"r²SCAN": 28.8, "LAK": 29.6, "HSE06": 29.3}, "η": {"r²SCAN": 0.27, "LAK": 0.26, "HSE06": 0.27}}, {"nucleus": "¹¹⁵In of atom 7", "is": "a metal with a share of the trapped electrons", "neighbours": "O at 2.14, 2.22, 2.27, 2.42 and 2.45 Å; nearest metal Zn at 3.02 Å", "from_the_defect_Å": 3.4, "in_the_perfect_film": "O at 2.05, 2.07, 2.18, 2.18 and 2.28 Å; nearest metal Zn at 3.38 Å", "moved_from_there_Å": 0.53, "s_electrons_gained_in_r²SCAN": 0.09, "in_the_perfect_film_in_r²SCAN": {"C_Q_MHz": 94, "η": 0.73}, "C_Q_MHz": {"r²SCAN": 172, "LAK": 173, "HSE06": 184}, "η": {"r²SCAN": 0.83, "LAK": 0.89, "HSE06": 0.91}}], "other_atoms_within_4_Å": {"columns": "the atom (and its neighbours), its distance from the defect in Å, C_Q in MHz in the perfect film in r²SCAN, the same here in r²SCAN, LAK and HSE06, and η here in r²SCAN", "rows": ["In 2 (5 O and 1 H, was 6 O) 1.98 238 214 211 225 0.37", "In 13 (5 O, was 6 O) 2.32 177 289 287 308 0.94", "Ga 33 (4 O, was 5 O) 2.51 8.9 10.8 10.7 11.3 0.51", "O 103 (InGa2, was InGa2Zn) 2.56 2.36 4.97 4.70 5.17 0.52", "O 132 (Ga2Zn) 2.73 -4.20 4.21 3.93 4.38 0.87", "O 165 (Ga2Zn) 2.80 6.20 6.04 5.71 6.20 0.45", "O 147 (In4) 2.85 -2.35 -1.32 -1.34 -1.31 0.53", "O 154 (In2Zn) 2.93 4.61 4.88 4.51 5.16 0.23", "O 134 (In2Ga) 3.02 2.73 3.32 3.12 3.45 0.62", "O 74 (InGaZn) 3.09 2.82 2.75 2.56 2.90 0.22", "O 145 (InZn3) 3.22 -2.43 -2.14 1.99 -2.31 0.88", "O 149 (In3) 3.22 4.59 4.36 4.01 4.52 0.14", "Ga 19 (5 O) 3.27 16.3 14.9 15.3 15.6 0.63", "O 168 (InGa2Zn) 3.37 -2.35 -2.64 -2.46 -2.82 0.94", "O 161 (In2Ga2) 3.52 2.47 2.20 1.98 2.36 0.55", "Ga 28 (4 O) 3.81 17.0 12.7 12.6 13.2 0.75", "Zn 58 (4 O) 3.82 16.5 16.2 16.5 16.6 0.67", "O 87 (Ga2Zn) 3.88 4.95 4.88 4.43 5.10 0.40"]}, "run_times": ["r²SCAN ground state, with core levels and field gradients, in VASP, 2 runs (171 atoms): 551 to 690 s each on 16 vCPUs (AMD EPYC).", "LAK ground state, with core levels and field gradients, in VASP (171 atoms): 806 s on 16 vCPUs (AMD EPYC).", "HSE06 ground state, with core levels and field gradients, in VASP (171 atoms): 2,373 s on 16 vCPUs (AMD EPYC)."]}